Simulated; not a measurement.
{"formula": "CaMoO3", "space_group": "P2_1/c", "property": "lattice thermal conductivity", "of": {"temperature_K": 300}, "method": {"name": "the phonons' Boltzmann equation with three-phonon, four-phonon and isotope scattering but none by spins, and wave-like tunnelling between branches, on forces from r²SCAN+U", "program": "The DFT code, phono3py 4.13 and FourPhonon 1.3, with our own scripts for the force constants", "known_error": "Our test against measurement left out runs that failed such a check."}, "notes": ["The forces are those of the antiferromagnetic state that was calculated, at 0 K. Heat that the spins carry is left out, and so is their scattering of phonons. That scattering would lower the lattice's part, above all where the spins are disordered. In our test at 300 K, MnF₂, MnO and MnTe, and NiO and Fe₂O₃ with a U, came out at 0.7 to 1.4 times their measured conductivities, but Cr₂O₃ at 3.4 times.", "An element's sites are numbered in the order in which the structure lists them.", "Wavevectors q are in the reciprocal axes of the conventional cell.", "The remaining notes are on the crystal's structure and ground state.", "The gap in r²SCAN+U may be too narrow, but a U on Mo or W can also open a gap in a crystal that is really a metal.", "r²SCAN+U can choose the wrong magnetic order, or give one to a crystal that really has none."], "caution": "Some of these results are doubtful; see the notes after them.", "structure": {"cell": {"a": 7.711, "b": 5.466, "c": 5.692, "beta": 89.97}, "sites": [["Ca", "4e", 0.2502, 0.0164, 0.4458], ["Mo", "2a", 0, 0, 0], ["Mo", "2b", 0.5, 0, 0], ["O", "4e", 0.0486, 0.2037, 0.6957], ["O", "4e", 0.2503, 0.5951, 0.5308], ["O", "4e", 0.4482, 0.1933, 0.709]], "relaxed_in": "r²SCAN+U (U = 2.7 eV on Mo)", "starting_structure": "a calculated one from the Alexandria database"}, "values": {"conductivity_W_per_m_K": null}, "ground_state": {"method": "r²SCAN+U", "program": "dft", "energy_above_hull_meV_per_atom": 0, "magnetic_order": "antiferromagnetic"}, "notes_on_the_results": {"notes": ["The conductivity isn't settled, since the fitted force constants miss the cubic forces by 37.9%, where the limit is 25%. That is a failure of the fit, which in a magnet or a metal can come of the electrons changing their state as the atoms move.", "The solution itself came to 7.69 W/(m K), as a mean over directions. That and the figures below may be far off, and count as no values. The force constants were fitted to the forces in 70 randomly displaced supercells, with Born charges found by perturbation theory with PBEsol+U, on the crystal as relaxed in that, with a U of 4.38 eV on Mo.", "By direction, the solution came to 7.88 W/(m K) along a, 7.33 along b and 7.86 along c, and its principal values are 7.33, 7.50 and 8.24. The lowest lies along b.", "The heat capacity is 2.74 MJ/(m³ K). In displacements as large as classical thermal motion's, the cubic forces are 16% of the harmonic ones. The strongest bonds set that figure, which says little of a loosely held atom. Over all the modes, most of which carry little heat, the phonons' widths are on average 1.6% of their frequencies. Four-phonon collisions make 6% of the scattering of those that carry the heat.", "Half of the heat is carried by phonons below 83 cm⁻¹, and nine tenths below 220, in a spectrum that reaches 738. Half is carried by free paths of over 34 nm, in modes that hold 0.81% of the heat capacity. Half is carried by phonons that are faster than 3.6 km/s, and half by those that live longer than 8.4 ps. These medians follow whichever modes still carry the heat, so more scattering can raise them.", "By frequency, in steps of 50 cm⁻¹ from zero, the shares of the heat are 22, 40, 20, 7, 5 and 3%, with 4% above 300. By branch, counted from the lowest at each wavevector, the first 6 carry 25, 21, 27, 3, 2 and 1%, and the other 54 together 21%.", "These are the 8 modes with the largest shares of the heat on this mesh of 315 wavevectors, each with its number of equivalent wavevectors, its frequency, speed and lifetime, and their joint share: branch 3 at q = (0, 1/9, 0), ×2, 47 cm⁻¹, 6.9 km/s, 34 ps, 3.6%; branch 3 at q = (1/5, 0, 0), ×2, 72 cm⁻¹, 8.0 km/s, 16 ps, 3.3%; branch 3 at q = (1/5, 1/9, 0), ×4, 82 cm⁻¹, 7.2 km/s, 13 ps, 3.2%; branch 3 at q = (0, 0, 1/7), ×2, 63 cm⁻¹, 7.4 km/s, 18 ps, 3.0%; branch 3 at q = (0, 1/9, 1/7), ×4, 82 cm⁻¹, 7.2 km/s, 9.7 ps, 2.4%; branch 1 at q = (0, 1/9, 1/7), ×4, 38 cm⁻¹, 3.5 km/s, 35 ps, 2.1%; branch 3 at q = (1/5, 0, −1/7), ×2, 88 cm⁻¹, 7.1 km/s, 14 ps, 1.8%; branch 2 at q = (0, 0, 1/7), ×2, 36 cm⁻¹, 4.3 km/s, 32 ps, 1.8%. The modes nearest Γ also stand for the longer waves that the mesh misses, so their shares, and those of the lowest frequencies, depend on the mesh.", "It would be 6% higher without four-phonon scattering, 1% higher with one isotope of each element, and the same by relaxation times. Tunnelling between modes gives 7% of it, or 0.54 W/(m K), which is left out of the shares of the heat above. Our own correction for the longest sound waves, which phono3py's mesh samples poorly, gives 15% of the conductivity. In grains of 100 nm, whose walls scatter every phonon, it is 5.39 W/(m K), or 70% as much. Of the heat in those grains, tunnelling aside, half is carried below 101 cm⁻¹ and nine tenths below 252, and the lowest three branches carry 62%. With the bulk crystal's tunnelling, the conductivity within such a grain is 5.49 W/(m K) along a, 5.19 along b and 5.49 along c. Tunnelling isn't calculated again for the mean values without four-phonon scattering, with one isotope of each element and in grains, but is held at 0.54 W/(m K).", "By the fitted force constants, the lowest optical mode at Γ is 112 cm⁻¹, with 51% of its kinetic energy on Mo (27% on Mo2 and 24% on Mo1), 25% on O (12% on O3 and 12% on O1) and 24% on Ca; and the lowest mode of the waves that double the cell, at q = (1/2, 0, 0), is 73 cm⁻¹, moving the atoms mostly along b, with 52% of its kinetic energy on Mo (52% on Mo1), 27% on O (19% on O1) and 21% on Ca.", "A separate calculation of its harmonic spectrum, by frozen waves, found no imaginary mode at its own wavevectors.", "The remaining notes are on the crystal's structure and ground state.", "The crystal's structure is within 0.1 Å of space group Pnma."]}, "run_times": {"this_property": ["Drawing of randomly displaced supercells: 2 s on 4 vCPUs (Intel Xeon).", "r²SCAN+U single point, 74 runs (spin-polarised): from 35 s (60 atoms, 2×2×2 k-mesh) to 6.1 min (80 atoms, 2×2×2 k-mesh) on 16 vCPUs, summing to 2.2 h.", "PBEsol+U single point, 4 runs (20 atoms, spin-polarised): from 11 s (24 k-points, light settings) to 19 s (36 k-points) on 4 vCPUs (AMD EPYC), summing to 59 s.", "PBEsol+U search for the lowest filling of the orbitals, 2 runs (20 atoms, 12 k-points, spin-polarised, light settings): 10 to 42 s each on 4 vCPUs (AMD EPYC).", "PBEsol+U relaxation, 2 runs (20 atoms, spin-polarised): 22 s (36 k-points, 9 steps) and 23 s (160 k-points, 2 steps) on 16 vCPUs (AMD EPYC).", "PBEsol+U single point with band energies, 2 runs (20 atoms, 160 k-points, spin-polarised): 23 s (bands at 67 k-points) and 39 s (bands at 152 k-points) on 16 vCPUs (AMD EPYC).", "PBEsol+U DFPT permittivity and Born charges with their ground state (20 atoms, 96 k-points, 384-point k-mesh for the field's response in a reduced basis, spin-polarised): 5.1 min on 32 vCPUs (AMD EPYC).", "phono3py and FourPhonon, phonon Boltzmann transport with three-phonon scattering and randomly sampled four-phonon processes, after a fit of force constants to given forces (20 atoms, 315 three-phonon q-points): 5.0 min on 16 vCPUs (Intel Xeon).", "Together these used 41 vCPU-hours."]}}